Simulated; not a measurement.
{"material": "amorphous Al₄₁Hf₃₅Ba₂₄ oxide", "family": "amorphous high-κ oxides", "design": {"base": "Al", "second": "Hf", "second_percent": 35, "third": "Ba", "third_percent": 24, "fourth": null, "fourth_percent": 0, "nitrogen": 0}, "nominal_atomic_percent": {"Al": 16.05, "Ba": 9.39, "Hf": 13.7, "O": 60.86}, "method": "One cell of this glass, which learned potentials quenched from the melt and DFT then relaxed. One cell's values scatter about the glass's. Springs kept the hot anions from pairing. So fast a quench leaves more disorder than a real glass has, and the composition may really crystallise or unmix. VASP then calculated the cells in r²SCAN+rVV10 at one k-point, without spin. A cell counts as relaxed if no force is over 0.15 eV/Å. A learned potential proposes how the ions follow a strain or a field, and directions in which it slides are pinned. That can leave one cell's modulus a fifth too high. The moduli are Voigt's averages, an upper bound. Neighbours are counted within 1.32 times the cation's usual distance to its three nearest anions, and their means are over the cations. The mean bond length averages each kind of bond's median. The formation energy is from the elements' crystals and molecules, whose runs had their own cutoff and k-meshes, with no correction. The electrons' responses are plain r²SCAN's. The spectrum is of independent electrons on a finer mesh, with the empty bands raised by HSE06's shift. Tauc's line is fitted where α is 30,000 to 200,000 per cm, and no gap is given where it ends well below the cells' lowest transitions. The index is at 633 nm, from ε∞ in a finite field, with that spectrum's dispersion.", "check_against_measurements": {"summary": "Against measurements on dense films and bulk glasses of oxides and oxynitrides, this method's mean error, and its root-mean-square error in a change, were: density 1% low and 5% (45 cases); Young's modulus 18% low and 21% (29 cases); index 1% high and 3% (34 cases); dielectric constant κ 3% low and 37% (76 cases); Tauc gap 13% low and 23% (31 cases, and 1 with no value). Over amorphous materials of all sorts, they were 1% high and 2% for 50 bond lengths, and 1% high and 13% for 53 coordination numbers. No formation energy or thermal conductivity was compared.", "properties": {"density": {"bar": "met", "least_change_taken_as_resolved": "12%"}, "Young's modulus": {"bar": "missed, with an error in a change of 21% (23% among films), against a bar of 11% and 64% for predicting no change", "least_change_taken_as_resolved": "26%"}, "refractive index": {"bar": "missed, with an error in a change of 4.1% among films, against a bar of 3.5% and 19% for predicting no change", "least_change_taken_as_resolved": "7%"}, "dielectric constant κ": {"bar": "missed, with an error in a change of 37% (45% among films), against a bar of 15% and 90% for predicting no change", "least_change_taken_as_resolved": "57%"}, "Tauc gap": {"bar": "missed, with an error in a change of 23%, against a bar of 9% and 39% for predicting no change", "least_change_taken_as_resolved": "26%"}, "mean bond length": {"bar": "missed, with an error in a change of 2.7% among films, against a bar of 2% and 22% for predicting no change", "least_change_taken_as_resolved": "4%"}, "mean coordination number": {"bar": "missed, with an error in a change of 13% (15% among films), against a bar of 10% and 69% for predicting no change", "least_change_taken_as_resolved": "17%"}}}, "atoms_in_the_cell": {"Al": 16, "Ba": 9, "Hf": 14, "O": 61}, "density_g_per_cm3": 5.678, "youngs_modulus_gpa": 82.204, "mean_coordination": 5.385, "mean_bond_length_angstrom": 2.203, "formation_energy_ev_per_atom": -3.437, "static_dielectric_constant": 11.419, "refractive_index": 1.792, "tauc_gap_ev": 5.757, "bulk_modulus_gpa": 63.398, "shear_modulus_gpa": 32.013, "electronic_dielectric_constant": 3.14, "hse06_gap_between_levels_at_gamma_ev": 5.246, "failures": [], "structure_from_the_learned_potential": {"cubic_cell_side_angstrom": 11.489, "positions_angstrom": {"Al": [[2.048, 0.19, 0.992], [8.935, 2.819, 5.267], [0.387, 4.144, 4.383], [0.958, 6.368, 10.446], [2.191, 9.428, 10.452], [5.245, 7.109, 10.489], [6.998, 0.33, 8.781], [9.66, 8.09, 7.096], [2.843, 6.592, 8.699], [4.934, 10.559, 10.282], [11.064, 11.14, 11.047], [2.468, 2.371, 2.492], [1.353, 8.062, 6.442], [9.076, 9.942, 9.413], [4.995, 1.532, 0.772], [10.316, 3.996, 10.758]], "Ba": [[2.049, 2.764, 10.104], [3.866, 6.46, 4.727], [5.103, 9.164, 1.777], [10.934, 4.959, 7.532], [10.474, 1.426, 2.3], [8.514, 5.174, 2.739], [6.144, 8.31, 7.722], [6.132, 3.59, 7.636], [1.864, 10.622, 4.399]], "Hf": [[3.104, 2.771, 5.914], [9.151, 11.011, 5.812], [5.009, 4.597, 1.181], [7.748, 8.583, 4.325], [11.086, 7.774, 4.106], [3.529, 0.297, 7.852], [5.469, 11.214, 5.132], [0.312, 10.834, 8.164], [9.442, 8.715, 1.181], [9.501, 1.738, 8.353], [8.812, 6.645, 10.219], [5.57, 3.139, 4.045], [7.527, 3.276, 11.088], [1.181, 4.997, 1.697]], "O": [[10.802, 5.752, 10.153], [6.906, 6.908, 10.042], [8.585, 4.513, 9.97], [10.613, 0.591, 7.047], [5.292, 0.376, 9.035], [4.528, 6.486, 8.998], [2.861, 0.777, 5.989], [11.025, 8.399, 2.294], [10.043, 10.663, 0.86], [8.283, 8.848, 6.304], [9.066, 6.885, 8.176], [5.342, 4.966, 3.089], [5.381, 2.934, 11.176], [1.306, 6.578, 0.626], [10.746, 2.934, 9.368], [7.363, 10.622, 4.718], [0.221, 3.95, 0.379], [3.32, 10.403, 9.478], [0.408, 5.746, 3.528], [4.595, 4.176, 5.712], [10.338, 9.697, 4.781], [1.568, 8.077, 4.691], [10.209, 3.837, 4.649], [10.043, 9.585, 7.954], [5.989, 7.895, 4.639], [9.152, 6.753, 0.741], [4.654, 6.379, 0.473], [3.235, 1.535, 0.948], [11.16, 7.439, 6.399], [9.989, 0.02, 9.655], [7.368, 10.222, 9.357], [7.986, 0.413, 7.336], [1.814, 5.288, 9.301], [5.696, 2.343, 2.183], [7.815, 8.912, 2.308], [6.959, 4.732, 0.775], [1.428, 3.876, 5.777], [0.552, 10.02, 10.064], [4.373, 10.673, 3.669], [2.516, 10.047, 0.596], [8.943, 3.104, 7.023], [7.687, 1.835, 9.484], [9.242, 2.993, 0.505], [2.561, 6.989, 7.041], [1.416, 9.704, 7.031], [0.948, 3.243, 2.994], [1.636, 0.749, 8.505], [5.063, 8.85, 10.625], [0.71, 0.843, 0.052], [2.958, 4.059, 1.55], [9.265, 1.171, 4.718], [9.165, 7.122, 4.258], [3.489, 2.576, 3.897], [9.366, 8.668, 10.553], [1.978, 7.768, 9.802], [4.749, 10.419, 6.784], [3.774, 2.385, 7.834], [5.541, 1.659, 5.489], [1.559, 0.761, 2.583], [5.375, 11.407, 0.265], [7.457, 3.492, 4.6]]}}, "structure_relaxed_by_dft": {"cubic_cell_side_angstrom": 11.457, "positions_angstrom": {"Al": [[2.054, 0.179, 1.004], [8.907, 2.818, 5.252], [0.391, 4.136, 4.364], [0.98, 6.355, 10.424], [2.194, 9.392, 10.438], [5.225, 7.069, 10.436], [6.981, 0.344, 8.77], [9.623, 8.072, 7.054], [2.843, 6.549, 8.649], [4.95, 10.527, 10.251], [11.033, 11.102, 11.022], [2.471, 2.373, 2.475], [1.352, 8.039, 6.412], [9.041, 9.922, 9.387], [5.011, 1.509, 0.775], [10.293, 3.995, 10.714]], "Ba": [[2.062, 2.755, 10.088], [3.765, 6.411, 4.646], [4.992, 9.091, 1.757], [10.933, 4.952, 7.506], [10.41, 1.412, 2.302], [8.518, 5.174, 2.744], [6.136, 8.253, 7.669], [6.162, 3.591, 7.598], [1.746, 10.658, 4.436]], "Hf": [[3.137, 2.764, 5.904], [9.095, 10.974, 5.799], [5.006, 4.57, 1.158], [7.648, 8.555, 4.31], [11.041, 7.785, 4.089], [3.536, 0.304, 7.862], [5.353, 11.195, 5.141], [0.308, 10.788, 8.151], [9.373, 8.699, 1.167], [9.497, 1.729, 8.324], [8.8, 6.632, 10.177], [5.573, 3.148, 4.028], [7.524, 3.261, 11.071], [1.183, 4.995, 1.698]], "O": [[10.787, 5.76, 10.104], [6.885, 6.871, 10.013], [8.584, 4.502, 9.951], [10.583, 0.573, 7.008], [5.282, 0.416, 9.046], [4.53, 6.428, 8.941], [3.008, 0.732, 5.94], [10.967, 8.394, 2.268], [9.985, 10.646, 0.854], [8.272, 8.87, 6.257], [9.009, 6.867, 8.124], [5.316, 4.954, 3.068], [5.382, 2.921, 11.149], [1.36, 6.582, 0.632], [10.743, 2.926, 9.336], [7.251, 10.583, 4.722], [0.223, 3.981, 0.363], [3.3, 10.428, 9.505], [0.395, 5.75, 3.524], [4.589, 4.18, 5.691], [10.355, 9.718, 4.773], [1.554, 8.096, 4.662], [10.186, 3.813, 4.617], [10.003, 9.553, 7.934], [5.937, 7.799, 4.714], [9.128, 6.728, 0.739], [4.635, 6.355, 0.457], [3.255, 1.514, 0.963], [11.127, 7.429, 6.37], [9.974, 0.018, 9.622], [7.329, 10.202, 9.355], [7.973, 0.412, 7.334], [1.816, 5.259, 9.276], [5.723, 2.328, 2.174], [7.734, 8.87, 2.297], [6.96, 4.723, 0.785], [1.444, 3.858, 5.746], [0.55, 9.973, 10.047], [4.273, 10.55, 3.691], [2.503, 9.994, 0.624], [8.932, 3.101, 7.003], [7.694, 1.84, 9.464], [9.24, 2.977, 0.51], [2.528, 6.923, 6.99], [1.444, 9.663, 7.04], [0.956, 3.247, 2.976], [1.619, 0.762, 8.433], [5.023, 8.806, 10.552], [0.726, 0.828, 0.044], [2.957, 4.038, 1.531], [9.186, 1.171, 4.695], [9.124, 7.139, 4.281], [3.5, 2.571, 3.878], [9.336, 8.646, 10.518], [1.999, 7.744, 9.751], [4.794, 10.378, 6.845], [3.768, 2.39, 7.825], [5.541, 1.683, 5.484], [1.545, 0.778, 2.574], [5.39, 11.346, 0.284], [7.446, 3.535, 4.609]]}}, "run_times": ["melt and quench on the learned potential PET-MAD-S 1.6 (with VASP's single points, to correct its pressure), 6 runs (97 to 102 atoms): 4,627 to 5,818 s each on 4 vCPUs (AMD EPYC).", "r²SCAN+rVV10 relaxation in VASP, 6 runs (97 to 102 atoms): 192 to 704 s each on 16 vCPUs (AMD EPYC, Intel Xeon).", "r²SCAN response to a field in VASP, 4 runs (97 to 102 atoms): 839 to 1,440 s each on 16 vCPUs (AMD EPYC, Intel Xeon).", "r²SCAN+rVV10 force constants in VASP, 4 runs (97 to 102 atoms): 273 to 765 s each on 16 vCPUs (AMD EPYC).", "r²SCAN+rVV10 elastic constants in VASP, 6 runs (97 to 102 atoms): 668 to 1,399 s each on 16 vCPUs (AMD EPYC, Intel Xeon).", "HSE06 levels in VASP, 4 runs (97 to 102 atoms): 159 to 359 s each on 16 vCPUs (AMD EPYC).", "r²SCAN optical spectrum in VASP, 4 runs (97 to 102 atoms): 380 to 1,371 s each on 16 vCPUs (AMD EPYC, Intel Xeon)."]}